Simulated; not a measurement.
{"formula": "CuGa12Al6", "space_group": "R-3", "property": "plasma frequency and Fermi velocity", "method": {"name": "r²SCAN", "program": "The DFT code and BoltzTraP2 26.3.1", "known_error": "In our tests on 28 metals, its plasma frequencies missed the measured ones by 13% in the median and were mostly too high, most of all in the magnets Fe and FeSn, at 1.7 and 2.6 times the measured."}, "notes": ["BoltzTraP2 interpolated the bands from 6580 irreducible k-points. The sums over the Fermi surface are at 300 K, without spin–orbit coupling. The plasma frequency is Drude's, unscreened. All electrons are taken to have one mean free path λ, which isn't calculated. Correlations that make electrons heavier are left out."], "caution": "The crystal's structure or ground state is in some doubt; see the notes after the results.", "values": {"plasma_frequency_eV": 5.33, "rms_fermi_velocity_1e5_m_per_s": 7.4, "resistivity_times_mean_free_path_1e-16_ohm_m2": 13.8, "lowest_plasma_frequency_eV": 5.32, "highest_plasma_frequency_eV": 5.34, "resistivity_times_mean_free_path_along_best_axis_1e-16_ohm_m2": 13.7, "resistivity_times_mean_free_path_along_worst_axis_1e-16_ohm_m2": 14.0}, "structure": {"cell": {"a": 9.828, "c": 12.327}, "sites": [["Cu", "3a", 0, 0, 0], ["Ga", "18f", 0.1319, 0.1751, 0.833], ["Ga", "18f", 0.0874, 0.836, 0.4298], ["Al", "18f", -0.0074, 0.4541, 0.6846]], "relaxed_in": "r²SCAN", "starting_structure": "a calculated one from the Alexandria database"}, "ground_state": {"method": "r²SCAN", "program": "dft", "energy_above_hull_meV_per_atom": 145, "magnetic_order": "none"}, "notes_on_the_results": {"notes": ["The plasma frequency is 5.32 eV in the ab plane and 5.34 along c, with a root mean square of 5.33. On their own k-mesh, these sums have 0.36 states per eV and atom at the Fermi level.", "The resistivity times λ is 13.7 × 10⁻¹⁶ Ω m² in the ab plane and 14.0 along c, with a harmonic mean of 13.8.", "The remaining notes are on the crystal's structure and ground state.", "The crystal's relaxation moved far from the starting structure."]}, "run_times": {"this_property": ["r²SCAN single point with band energies, 16 runs (19 atoms, 128 k-points): from 9 s (bands at 46 k-points) to 2.1 min (bands at 1,316 k-points) on 16 vCPUs, summing to 17 min.", "BoltzTraP2, band interpolation and Boltzmann transport, 5 runs (19 atoms): from 6 s (7 bands, 46 irreducible k-points) to 32 s (8 bands, 2,256 irreducible k-points) on 4 vCPUs (AMD EPYC), summing to 70 s.", "BoltzTraP2, band interpolation and Boltzmann transport (19 atoms, 8 bands, 6,580 irreducible k-points): 2.1 min on 32 vCPUs (AMD EPYC).", "Together these used 5.8 vCPU-hours."]}}